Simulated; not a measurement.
{"formula": "K3ZnBr5", "space_group": "I4/mcm", "property": "effective masses", "method": {"name": "r²SCAN+rVV10 without spin–orbit coupling or phonons, as the bare bands' conductivity masses, averaged over each edge's carriers at 300 K", "program": "The DFT code and BoltzTraP2 26.3.1", "known_error": "In our tests against HSE06 with spin–orbit coupling, r²SCAN's mean masses were 8% off for the electrons of 12 semiconductors and 13% off for the holes of nine, which were mostly too light."}, "notes": ["A carrier's mass is the harmonic mean over directions.", "The distance to the next band is the least at one k-point, among the states within 0.1 eV of the edge.", "A density-of-states mass gives the effective density of states at 300 K, and can lie under the conductivity mass where a band isn't parabolic.", "Coordinates of k are in the reciprocal axes of the conventional cell.", "The remaining notes are on the crystal's structure and ground state.", "The gap of a halide in r²SCAN+rVV10 is typically 25 to 35% too narrow, by our tests."], "structure": {"cell": {"a": 8.735, "c": 14.628}, "sites": [["K", "4a", 0, 0, 0.25], ["K", "8h", 0.1555, 0.6555, 0], ["Zn", "4b", 0, 0.5, 0.25], ["Br", "4c", 0, 0, 0], ["Br", "16l", 0.1523, 0.6523, 0.351]], "relaxed_in": "r²SCAN+rVV10", "starting_structure": "a calculated one from the Alexandria database"}, "values": {"electron_mass_mₑ": 0.41, "electron_masses_by_direction_mₑ": {"in the ab plane": 0.43, "along c": 0.38}, "electron_density_of_states_mass_mₑ": 0.4, "effective_density_of_conduction_states_at_300_K_per_cm3": 6.4e+18, "conduction_bottom_at": "Γ", "distance_to_the_next_conduction_band_eV": 1.14, "hole_mass_mₑ": 2.7, "hole_masses_by_direction_mₑ": {"in the ab plane": 2.6, "along c": 3.0}, "hole_density_of_states_mass_mₑ": 2.3, "effective_density_of_valence_states_at_300_K_per_cm3": 8.5e+19, "valence_top_at": "zone-boundary point k = (0, 0, 1)", "distance_to_the_next_valence_band_eV": 0.1}, "ground_state": {"method": "r²SCAN+rVV10", "program": "dft", "energy_above_hull_meV_per_atom": 7, "magnetic_order": "none"}, "run_times": {"this_property": ["r²SCAN+rVV10 single point with band energies, 6 runs (18 atoms, 16 k-points): from 6 s (bands at 18 k-points) to 48 s (bands at 320 k-points) on 16 vCPUs (Intel Xeon), summing to 2.2 min.", "BoltzTraP2, band interpolation and Boltzmann transport (18 atoms, 7 bands, 184 irreducible k-points): 5 s on 4 vCPUs (AMD EPYC).", "Together these used 36 vCPU-minutes."]}}